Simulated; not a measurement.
{"formula": "NiWO4", "space_group": "P2/c", "property": "the electronic and static permittivities, Born charges and optical vibrations at Γ", "method": {"name": "the dielectric response, starting from the crystal as relaxed in LDA", "program": "our DFT code", "run_in": "LDA", "as_run": ["Our DFT code calculated the response to a field and the vibrations at Γ by perturbation theory in LDA, for the relaxed crystal, in its magnetic order."], "by_quantity": ["birefringence: LDA, of the electrons alone, at long wavelengths; in size", "refractive index: LDA, of the electrons alone, at long wavelengths"], "in_general": "Perturbation theory gives the electronic permittivity and, except in most magnets, the Born charges. Where it can't take the ground state's functional, another stands in. Harmonic vibrations give the ions' part. Against measurements, r²SCAN's electronic permittivity was typically 5% off (HSE06's 2%), at worst 31% high or 66% low, and the top frequency 3%. Across 120 crystals, r²SCAN's static permittivity was typically 4% off below 20, and 21% above. Our DFT code gives the electrons' response and force constants. A repeat uses VASP. Our own scripts take slopes where runs give only forces or Berry phases, impose symmetry and sum rules, find the modes, and apply Gonze and Lee's formulas.", "caveats": ["In our tests r²SCAN's ε∞ was 7% above measurement in GaAs, but 29% in Cu₂O, whose band edge has d states."]}, "notes": ["Our DFT code calculated the response to a field and the vibrations at Γ by perturbation theory in LDA, for the relaxed crystal, in its magnetic order."], "caution": "Some of these results are doubtful; see the notes after them.", "structure": {"cell": {"a": 4.45, "b": 5.541, "c": 4.848, "beta": 89.83}, "sites": [["Ni", "2e", 0, 0.152, 0.25], ["W", "2f", 0.5, 0.6772, 0.25], ["O", "4g", 0.235, 0.1182, 0.5903], ["O", "4g", 0.2722, 0.3894, 0.0747]], "relaxed_in": "LDA", "starting_structure": "a measured one from the Crystallography Open Database"}, "values": {"electronic_permittivity": 14.16, "static_permittivity": 24.1, "refractive_index": 3.763, "birefringence": 0.65, "lowest_optical_vibration_at_Γ_in_cm⁻¹": 109, "highest_vibration_at_Γ_without_the_longitudinal_shift_in_cm⁻¹": 826, "highest_vibration_at_Γ_with_the_longitudinal_shift_in_cm⁻¹": 826}, "notes_on_the_results": {"notes": ["Electronic permittivity ε∞, with the ions held: 13.72 along b, and from 11.92 to 16.84 in the plane of a and c, with a mean of 14.16. Well below the gap and above the vibrations, the mean gives a refractive index of 3.763, and the birefringence is 0.650. In LDA, whose gaps are usually too narrow, the least direct gap is only 0.74 eV, so the index and the figures that follow from it may be too large. In our tests r²SCAN's ε∞ was 7% above measurement in GaAs, but 29% in Cu₂O, whose band edge has d states.", "Born charges in e, as means over directions: Ni +2.00 (principal values +1.74, +1.99 and +2.27), W +7.26 (principal values +6.23, +7.10 and +8.46), O1 −2.12 (principal values −4.11, −1.48 and −0.76), O2 −2.51 (principal values −4.07, −2.50 and −0.97).", "Static permittivity, with the ions free and the cell held: 21.5 along b, and from 22.6 to 28.3 in the plane of a and c, with a mean of 24.1. Of the 9.95 that the ions add to the mean, 1.59 comes from the vibration at 269 cm⁻¹ (kinetic energy 72% O and 19% W), 1.42 from that at 352 cm⁻¹ (68% O and 31% Ni) and 1.32 from that at 545 cm⁻¹ (88% O and 12% W). The lowest vibration that adds 0.1 or more is at 190 cm⁻¹ (48% Ni, 29% W and 23% O), and adds 1.17. The polar vibrations' mean frequency, weighted by what each adds and taken over inverse squares, is 313 cm⁻¹.", "Optical vibrations at Γ, without the longitudinal shift, run from 109 to 826 cm⁻¹, and number 33. The lowest one's kinetic energy is 91% W, and the highest one's 97% O. With the field that a long polar wave brings, the polar vibrations reach 817 cm⁻¹ at most, so the highest frequency is still the 826 of one that isn't polar."], "on_the_method": {"caveats": ["In LDA, whose gaps are usually too narrow, the least direct gap is only 0.74 eV, so the index and the figures that follow from it may be too large."]}}, "run_times": {"this_calculation": ["Our DFT code, LDA DFPT Γ-point phonons, permittivity and Born charges with their ground state (24 atoms, 150 k-points, 600-point k-mesh for the field's response in a reduced basis, spin-polarised): 2.1 h on 16 vCPUs (AMD EPYC)."]}}